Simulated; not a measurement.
{"formula": "V4Rh5Sb5", "space_group": "I-4", "property": "spin–orbit splittings at the band edges", "method": {"name": "r²SCAN with spin–orbit coupling", "program": "dft", "known_error": "In our tests on 11 semiconductors with no atom heavier than tellurium, r²SCAN's split-off energies were typically 5% under the measured ones (in Carrier and Wei, arXiv:cond-mat/0403409), while its gaps are usually too narrow, and its spin splittings have had only one test against measurement (Sakano et al., arXiv:1205.3005)."}, "notes": ["The bands, and so the gap, were made self-consistent with spin–orbit coupling, with no atom moved.", "Coordinates of k are in the reciprocal axes of the conventional cell."], "caution": "Some of these results are doubtful; see the notes after them.", "values": {"r²SCAN_gap_without_the_coupling_eV": 0.58, "r²SCAN_gap_with_the_coupling_eV": 0.57, "valence_top_at": "zone-boundary point k = (0.5, 0, 0.5)", "conduction_bottom_at": "zone-boundary point k = (0.5, 0.5, 0)", "valence_spin_splitting_meV": 0, "valence_spin_splitting_coefficient_α_eV_Å": 0.07, "conduction_spin_splitting_meV": 0, "conduction_spin_splitting_coefficient_α_eV_Å": "under 0.05"}, "structure": {"cell": {"a": 9.46, "c": 6.021}, "sites": [["V", "8g", 0.0984, 0.2001, 0.2566], ["Rh", "2a", 0, 0, 0], ["Rh", "8g", 0.1078, 0.7155, 0.4729], ["Sb", "2c", 0, 0.5, 0.25], ["Sb", "8g", 0.0868, 0.2163, 0.7618]], "relaxed_in": "r²SCAN", "starting_structure": "a calculated one from the Open Quantum Materials Database"}, "ground_state": {"method": "r²SCAN", "program": "dft", "energy_above_hull_meV_per_atom": 0, "magnetic_order": "none"}, "notes_on_the_results": {"notes": ["r²SCAN's gap with the coupling, 0.57 eV, is well under HSE06's with spin–orbit coupling, 1.22, which can make the spin splittings many times too large.", "Without the coupling, neither edge is a threefold level that lies clear of the other bands, so no split-off energy is given.", "Spins at the valence edge: the band's two branches lie within 1 meV of each other. Near the zone-boundary point k = (0.5, 0, 0.5) they part by 2αk, with a linear coefficient α of 0.07 eV Å roughly along [3 3 2] and under 0.05 across it. The spins mix Rashba's pattern with a radial one. Their component along any one axis makes up at most 57% of their squared length, with each direction of k weighted by its splitting squared. The points that are equivalent to it, or nearly, have other axes, and over them all the share is 36%. Rashba's pattern makes up 45% of the spins' squared length, with the same weights.", "Spins at the conduction edge: the band's two branches lie within 1 meV of each other. Near the zone-boundary point k = (0.5, 0.5, 0) they have no splitting that is linear in k, or one with a coefficient under 0.05 eV Å. The fit gives about 0.035, which is too small to be resolved here.", "The remaining notes are on the crystal's structure and ground state.", "Without spin–orbit coupling, a narrow gap in r²SCAN of a compound of Sb, Te, Hg or Tl can be too wide as well as too narrow."]}, "run_times": {"this_property": ["r²SCAN+SOC single point with band energies (14 atoms, 48 k-points, with a search for the band edges over many further k-points): 56 s on 16 vCPUs (Intel Xeon)."]}}